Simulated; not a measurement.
{"fragment": "Ru(acac)2", "formula": "RuC10H14O4", "abbreviations": {"acac": "acetylacetonate, C5H7O2"}, "face": "Ru(10-15)", "about": "Part of a network of reactions for the thermal atomic layer deposition of Ru on itself. The slab was cut from the crystal at rev-vdW-DF2's lattice (a = 2.711, c = 4.276 Å), and is 7.2 Å thick, with its lowest 50% of atoms held. It has narrow (0001) terraces, between steps of both close-packed sorts. In rev-vdW-DF2's tests of this slab with Cl, CO and an adatom, a finer k-mesh than the energies' moved an energy of adsorption by up to 0.01 eV (0.6%), a wider cell (where the site was the same) by 0.01 eV (0.6%), and more held layers by 0.13 eV (7.0%), where the percentages are of those energies' mean size.", "method": "Plane-wave PAW DFT. rev-vdW-DF2 made the structures and vibrations, from starts that learned potentials proposed, and r²SCAN+rVV10, optB88-vdW and RPBE are single points on those structures. optB88-vdW is close kin to rev-vdW-DF2, so their agreement shows little, and RPBE has no dispersion, so it binds large fragments too weakly. A star marks what is adsorbed. Each fragment is alone in its cell on a clean face, where a film that grows is crowded and rough. Energies are electronic, with no zero-point energy unless they say so. The slab is Ru100, with its lowest 50 atoms held, in a cell of 1.69 nm² by 25 Å, with a dipole correction. Its k-mesh is 2×2 shifted for structures and 2×2 shifted for energies, which are extrapolated from a Gaussian smearing of 0.2 eV. Each energy had a search for lower electronic states. rev-vdW-DF2's also tested for a magnet, and the other methods have spin only where it found one. Free molecules and solids were relaxed in rev-vdW-DF2 too, in cells and meshes of their own, and each method has one cutoff for them and the slab. Atoms count as bonded within 1.22 times the sum of their covalent radii plus 0.1 Å, and hollows of different stacking aren't told apart. Wavenumbers are with the slab held still, so by the reduced mass the stretch of a bond to one of its atoms is too low, by up to about half where that atom is much the lighter.", "search": "The learned potential PET-MAD relaxed 112 starts, which were made by docking it at random sites. It then tried 96 changes to the lowest. Another learned potential relaxed 144 more starts. DFT relaxed 5 of the proposed structures. Its state came from none of those searches' starts, but from a second search or a saddle's descent.", "known_errors": ["Against 9 binding energies of H, O and small molecules on Ru, Rh and Ir, derived from measurements, the mean absolute error was 0.33 eV (29% of the mean size) in rev-vdW-DF2, 0.49 (43%) in r²SCAN+rVV10, 0.33 (29%) in optB88-vdW and 0.29 (25%) in RPBE. In rev-vdW-DF2, all of them were too strong. RPBE's error is mostly that of NH₃ and two alkanes, which it binds too weakly or not at all. In rev-vdW-DF2, 7 differences between them of over 0.2 eV (0.61 on average) were 25% off, and 100% had the right sign. So rev-vdW-DF2 missed our pass mark (0.2 eV and 25%, with differences under 50% off and 85% right in sign). Trends between faces are barely tested. No measured case had a halogen, a precursor or a large ligand, or was on Mo or a compound.", "In all 26 whole reactions that were checked against tabulated enthalpies (of metal halides, carbonyls and RuO₄), all four methods put the way from the gaseous precursor to the film too far uphill, by a mean 1.6 to 1.9 eV a molecule (47% to 57% of the mean size). Their spread doesn't show this error, and how it's shared among the steps is unknown.", "A random 75 early fragments were searched again, about three times as hard and from another seed. In rev-vdW-DF2 that found a state over 0.1 eV lower (3% of a mean formation energy) in 6 of them, by at most 0.8 eV. The larger ones among them had had about 50 to 65 starts on PET-MAD, where later ones have 112."], "first_starts_that_became_something_else_on_PET-MAD": {"Ru(CH3C(O)CC(CH3)O)(acac)* + H*": 3, "RuH(CH3C(O)CC(CH3)O)(acac)*": 3}, "formation_energy_eV": {"reaction": "Ru(solid) + 10 CH4(g) + 4 H2O(g) → Ru(acac)2* + 17 H2(g)", "rev-vdW-DF2": 6.71, "r²SCAN+rVV10": 7.35, "optB88-vdW": 6.4, "RPBE": 11.42, "range": "5.02 eV, 63% of their mean size (0.95 eV without RPBE)", "signs": "agree"}, "in_rev-vdW-DF2": {"bonded": "Ru to 5 Ru; C to 1 Ru (×4); O to 1 Ru (×3)", "bonds_to_the_slab_Å": {"Ru1–Ru(s)": [2.47, 2.55, 2.61, 2.64, 2.66], "C6–Ru(s)": [2.25], "O7–Ru(s)": [1.96], "C8–Ru(s)": [2.23], "O15–Ru(s)": [2.15], "O21–Ru(s)": [2.12], "C22–Ru(s)": [2.22], "C24–Ru(s)": [2.24]}, "own_bonds_Å": {"C2–C6": 1.51, "C6–O7": 1.35, "C6–C8": 1.46, "C8–C10": 1.41, "C10–C11": 1.5, "Ru1–O15": 2.16, "C10–O15": 1.32, "C16–C20": 1.5, "C20–O21": 1.27, "C20–C22": 1.45, "C22–C24": 1.46, "C24–C25": 1.51, "Ru1–O29": 1.99, "C24–O29": 1.34}, "bader_charge_e": -1.07, "bader_charges_e": {"Ru1": 0.46, "C2": 0.02, "C6": 0.5, "O7": -0.99, "C8": -0.12, "C10": 0.65, "C11": 0.0, "O15": -1.08, "C16": -0.0, "C20": 0.82, "O21": -1.1, "C22": -0.15, "C24": 0.55, "C25": 0.01, "O29": -1.02}, "work_function_eV": {"clean": 4.87, "with_it": 4.19}, "d_band_centre_of_the_bonded_atoms_when_clean_eV": -1.42, "largest_move_of_a_slab_atom_Å": 0.15, "wavenumbers_cm-1": "56 66 68 76 77 83 90 100 119 142 145 153 158 182 195 196 212 232 240 246 276 281 314 331 344 377 384 403 414 470 487 513 543 585 595 608 624 803 803 839 866 887 891 951 961 965 986 987 990 992 999 1106 1126 1195 1202 1232 1235 1316 1324 1326 1342 1344 1365 1384 1396 1398 1403 1414 1415 1416 1419 1451 1482 2769 2884 2905 2909 2924 2960 2984 2993 3011 3017 3044 3050 3058 3067", "poses_and_their_eV_above_it_on_the_structures_mesh": [["Ru to 5 Ru; C to 1 Ru (×4); O to 1 Ru (×3)", 0.0], ["Ru to 5 Ru; C to 1 Ru (×4); O to 1 Ru (×3)", 0.18], ["Ru to 5 Ru; C to 1 Ru (×5); O to 1 Ru (×3)", 0.2], ["Ru to 5 Ru; O to 2 Ru; C to 1 Ru (×2); O to 1 Ru (×2)", 0.52]], "structure_Å": "Ru1 0.00 0.00 0.56; C2 -5.20 -3.59 2.49; H3 -6.12 -3.40 1.92; H4 -4.93 -4.65 2.38; H5 -5.39 -3.37 3.55; C6 -4.10 -2.67 1.99; O7 -4.44 -1.36 1.97; C8 -2.73 -3.09 2.25; H9 -2.59 -4.03 2.80; C10 -1.55 -2.33 2.04; C11 -0.23 -2.78 2.58; H12 0.08 -2.08 3.37; H13 -0.26 -3.80 2.98; H14 0.54 -2.72 1.79; O15 -1.59 -1.15 1.47; C16 4.43 1.86 3.02; H17 4.16 2.51 3.87; H18 5.02 1.00 3.35; H19 5.05 2.46 2.32; C20 3.22 1.40 2.26; O21 3.20 0.20 1.86; C22 2.16 2.35 1.99; H23 2.38 3.39 2.28; C24 0.75 1.97 2.07; C25 -0.25 3.04 2.46; H26 -0.33 3.09 3.56; H27 -1.24 2.80 2.06; H28 0.06 4.05 2.13; O29 0.38 0.72 2.38; Ru(s) -0.68 1.16 -1.51; Ru(s) 0.67 -1.35 -1.50; Ru(s) -2.01 -1.16 -0.64; Ru(s) 1.35 2.20 -0.07; Ru(s) 2.55 -0.23 -0.11; Ru(s) -3.19 -3.47 0.10; Ru(s) -4.55 -0.99 0.05"}, "run_times": ["a search for a fragment's poses with the learned potential PET-MAD (129 atoms): 1,511 s on 16 vCPUs (AMD EPYC).", "relaxations with a learned potential, and not DFT (129 atoms): 33 s on one shared H100.", "rev-vdW-DF2 relaxation of a slab, 6 runs (100 to 129 atoms): 60 to 1,187 s each on 16 vCPUs (AMD EPYC, AMD EPYC 9755, Intel Xeon).", "rev-vdW-DF2 single point on a slab, with a search for lower electronic states, 3 runs (100 to 129 atoms): 44 to 1,250 s each on 16 vCPUs (AMD EPYC, AMD EPYC 9755).", "r²SCAN+rVV10 single point on a slab, with a search for lower electronic states, 2 runs (100 to 129 atoms): 226 to 1,146 s each on 16 vCPUs (AMD EPYC, AMD EPYC 9755).", "optB88-vdW single point on a slab, with a search for lower electronic states, 2 runs (100 to 129 atoms): 54 to 219 s each on 16 vCPUs (AMD EPYC, AMD EPYC 9755).", "RPBE single point on a slab, with a search for lower electronic states, 2 runs (100 to 129 atoms): 59 to 156 s each on 16 vCPUs (AMD EPYC 9755, Intel Xeon).", "rev-vdW-DF2 force constants of an adsorbate by finite differences in the DFT code, 5 runs (129 atoms): 3,142 to 4,221 s each on 16 vCPUs (AMD EPYC 9755, Intel Xeon Platinum 8488C)."]}